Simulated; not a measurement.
{"formula": "V2O3", "space_group": "C2/c", "property": "vacancy", "of": {"defect": "O vacancy", "site": ["O", "8f", 0.1527, 0.4, 0.7579], "charge": 0}, "method": {"name": "r²SCAN+U (U = 1 eV on V) supercell, relaxed in a fixed cell", "program": "dft"}, "notes": ["It is in an antiferromagnetic supercell of 80 atoms that repeats every 10.0 Å.", "With a U, the energy of elemental O has a shift that is fitted to measured formation enthalpies.", "In the compound the chemical potential of O is at most its element's, and wherever it is lower, the vacancy costs less by as much.", "Only the neutral defect was calculated, though in a crystal with a gap a charged one may cost less.", "An element's sites are numbered in the order in which the structure lists them.", "The remaining notes are on the crystal's structure and ground state.", "In our tests on oxides, the gap in r²SCAN with a U missed measured ones by 0.5 eV on average, and was about as often too wide as too narrow.", "r²SCAN+U can choose the wrong magnetic order, or give one to a crystal that really has none."], "caution": "The crystal's structure or ground state is in some doubt; see the notes after the results.", "structure": {"cell": {"a": 8.631, "b": 5.074, "c": 5.545, "beta": 123.34}, "sites": [["V", "8f", 0.0955, 0.2469, 0.0482], ["O", "4e", 0, 0.0696, 0.25], ["O", "8f", 0.1527, 0.4, 0.7579]], "relaxed_in": "r²SCAN+U (U = 1 eV on V)", "starting_structure": "a measured one from the Crystallography Open Database"}, "values": {"formation_energy_with_its_atom_put_in_its_element_eV": 6.06, "element_as": "O₂'s fitted energy", "change_of_net_moment_muB": 2.0}, "ground_state": {"method": "r²SCAN+U", "program": "dft", "energy_above_hull_meV_per_atom": 0, "magnetic_order": "antiferromagnetic"}, "notes_on_the_results": {"notes": ["Of the sites that DFT relaxed, the cheapest is O2.", "Relaxing moves the nearest atoms: 4 V by 0.07 Å outwards on average.", "The crystal's gap in r²SCAN+U is 0.77 eV, and the vacancy leaves 1.0 electrons in it, about 0.4 eV above the valence band. Further filled levels lie up to about 0.2 eV above the valence band.", "Taken as a simple anion's, the vacancy frees two electrons. A U can hold them on single atoms, so relaxations were started with them on chosen atoms, and with none chosen. In the lowest, they go mainly to 1 V at 2.0 Å and 1 V at 4.0 Å from the empty site. The moment within those atoms' spheres is 1.6 to 1.9 μB, against 1.5 in the crystal. Of the three starts, one ended in that state. The start on 1 V at 2.0 Å and 1 V at 3.4 Å ended with them partly on 1 V at 2.0 Å, 0.04 eV higher. The start with none chosen ended with them partly on 1 V at 2.0 Å, 0.04 eV higher. Other placements may be lower.", "A learned potential (PET-OMat) gave DFT its first guesses, and found no other low minimum by pushing the atoms around this vacancy. Also relaxed: O1, 0.05 eV higher (its largest move is V's 0.07 Å and its highest filled level lies about 0.3 eV above the valence band).", "The remaining notes are on the crystal's structure and ground state.", "Against the structure on which the magnetic orders were first compared, the lowest one's relaxation strains the crystal by up to 2.5% and shifts atoms by up to 0.07 Å."]}, "run_times": {"this_property": ["The learned potential PET-OMat, relaxations of a supercell with a vacancy (79 atoms, 2 defect positions): 64 s on 16 vCPUs (AMD EPYC).", "r²SCAN+U relaxation in a fixed cell, 7 runs (16 k-points, spin-polarised): from 3.1 min (80 atoms, 5 steps) to 9.3 min (79 atoms, 11 steps) on 16 vCPUs (AMD EPYC), summing to 41 min.", "r²SCAN+U single point (20 atoms, 64 k-points, spin-polarised): 19 s on 4 vCPUs (AMD EPYC).", "r²SCAN+U single point, 3 runs (spin-polarised): from 14 s (20 atoms, 192 k-points) to 5.1 min (79 atoms, 48 k-points) on 16 vCPUs (AMD EPYC), summing to 8.2 min.", "Together these used 13 vCPU-hours.", "Its runs, timed or not, include those on the perfect crystal, but not any shared ones behind its element's energy."]}}